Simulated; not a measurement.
{"formula": "VMoO5", "space_group": "P4/n", "property": "vacancy", "of": {"defect": "Mo vacancy", "charge": 0}, "method": {"name": "r²SCAN+U+rVV10 (U = 1 eV on V and 2.7 eV on Mo) supercell, relaxed in a fixed cell", "program": "dft"}, "notes": ["Those differ slightly, which adds to the error of any difference between the runs, and can by itself fail a check.", "Only the neutral defect was calculated, though in a crystal with a gap a charged one may cost less.", "The remaining notes are on the crystal's structure and ground state.", "A real form can lie above another if it is made at high pressure or temperature. DFT can also misrank two forms, as r²SCAN puts rutile above anatase, and hcp Co above bcc.", "r²SCAN+U+rVV10 can choose the wrong magnetic order, or give one to a crystal that really has none.", "A U can give moments to a compound with one d electron that really has none, as it does the metal SrVO₃, and VO₂, whose ions really pair."], "values": {"formation_energy_with_its_atom_put_in_its_element_eV": null, "element_as": null, "change_of_net_moment_muB": null}, "structure": {"origin_choice": 2, "cell": {"a": 6.552, "c": 4.127}, "sites": [["V", "2c", 0.25, 0.25, 0.3434], ["Mo", "2a", 0.25, 0.75, 0], ["O", "2c", 0.25, 0.25, 0.7325], ["O", "8g", 0.0367, 0.6911, 0.7563]], "relaxed_in": "r²SCAN+U+rVV10 (U = 1 eV on V and 2.7 eV on Mo)", "starting_structure": "a measured one from the Crystallography Open Database"}, "ground_state": {"method": "r²SCAN+U+rVV10", "program": "dft", "energy_above_hull_meV_per_atom": 21, "magnetic_order": "antiferromagnetic"}, "notes_on_the_results": {"notes": ["Its energy isn't settled. Of the 40 atoms over 5.2 Å away, it moves 4 by more than the 0.5 Å that is allowed. The largest such move is O's 0.59 Å, so the supercell may be too small for it, or the crystal unstable. In a supercell of 84 atoms that repeats every 10.1 Å, the calculation gave 7.19 eV for the vacancy, against Mo's fitted energy. A lone vacancy's energy in this crystal may be very different, so nothing here counts as a value. A learned potential (PET-OMat) gave DFT its first guess. Three further starting structures for DFT had a new bond or two between the vacancy's anions. Those gave no clearly lower form.", "The remaining notes are on the crystal's structure and ground state.", "The crystal lies 21 meV per atom above another structure of this formula, one from our own calculations in space group P4/n too but with its atoms arranged differently."]}, "run_times": {"this_property": ["The learned potential PET-OMat, relaxations of a supercell with a vacancy (83 atoms, 1 defect position): 3.0 min on 16 vCPUs (AMD EPYC).", "r²SCAN+U+rVV10 relaxation in a fixed cell, 14 runs (8 k-points, spin-polarised): from 2.9 min (83 atoms, 11 steps) to 16 min (83 atoms, 15 steps) on 16 vCPUs (AMD EPYC), summing to 86 min.", "r²SCAN+U+rVV10 relaxation in a fixed cell, 4 runs (83 atoms, 8 k-points, spin-polarised): from 24 min (10 steps) to 60 min (20 steps) on 16 vCPUs (AMD EPYC), summing to 2.8 h.", "r²SCAN+U+rVV10 single point, 2 runs (14 atoms, spin-polarised): 23 s (48 k-points) and 40 s (96 k-points) on 4 vCPUs (AMD EPYC).", "r²SCAN+U+rVV10 single point, 2 runs (83 atoms, 16 k-points, spin-polarised): 90 to 93 s each on 16 vCPUs (AMD EPYC).", "Together these used 70 vCPU-hours.", "Its runs, timed or not, include those on the perfect crystal, but not any shared ones behind its element's energy."]}}